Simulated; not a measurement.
{"material": "W(110) on Si-ended RuSi(111) (caesium chloride structure)", "family": "metal films on silicides and a germanide", "design": {"metal": "W(110)", "substrate": "RuSi(111):Si"}, "interface": "W(110) on Si-ended RuSi(111) (caesium chloride structure)", "metal_structure": "bcc", "model": "A clean film on a clean face, at 0 K. It is strained to a common cell with at least six of its atoms to a layer, and never to a smaller one or a multiple of that, even where the two lattices match, so it usually meets the face at many different sites. The work of adhesion is the work to part them, or twice the metal's surface energy if that is less. The contact angle follows from it by the Young–Dupré equation.", "method": "r²SCAN+rVV10 with PAW at 450 eV, in the DFT code. The learned potential PET-MAD searched for the face's reconstruction and the film's placing, and DFT relaxed the lowest that it found, with the ceramic's lower half held and the film's outer layers rigid. There is no dipole correction. Each material's crystal and surface energy, and an insulator's band edges, were calculated once beforehand, and aren't among this design's timed runs.", "check_against_measurements": {"summary": "No measurement of wetting was found for these crystals, so the values are unchecked. On insulating oxides and halides, the same method's changes were 0.73 J/m² off, against 0.84 for predicting none.", "properties": {}}, "warnings": ["This face's ending names its highest atoms, or an ionic crystal's highest cation, which needn't make up its whole outer plane."], "work_of_adhesion_J_per_m2": 4.27, "work_to_part_J_per_m2": 4.27, "work_to_part_before_sides_relax_J_per_m2": 4.99, "work_to_part_by_PET_MAD_J_per_m2": 3.65, "given_back_as_sides_relax_J_per_m2": {"film": 0.28, "ceramic": 0.44}, "contact_angle_degrees": 85, "metal_surface_energy_J_per_m2": 3.91, "ceramic_surface_energy_mean_of_both_faces_J_per_m2": 2.55, "first_layer_above_highest_ceramic_atom_angstrom": 1.88, "first_layer_to_nearest_ceramic_atom": {"W–Ru": {"least_angstrom": 2.78, "mean_angstrom": 3.01, "film_atoms": 8, "film_atoms_near_the_least": 6, "near_means_within_angstrom": 0.35}, "W–Si": {"least_angstrom": 2.34, "mean_angstrom": 2.53, "film_atoms": 8, "film_atoms_near_the_least": 7, "near_means_within_angstrom": 0.35}}, "in_the_top_angstrom_of_a_cell_of_the_bare_face": "1 Si and 1 Ru", "area_angstrom2": 58.6, "film_principal_strains": [0.0462, -0.0093], "angle_as_laid_between_film_shortest_in_plane_bond_and_face_shortest_repeat_degrees": 8.9, "k_mesh": [4, 3, 1], "crystals": ["RuSi is indexed in Pm-3m, with a = 2.908 Å, as DFT relaxed it. It started from the Materials Project's entry mp-381, which PET-MAD relaxed first."], "structure_relaxed_by_PET_MAD": {"cell_angstrom": [[6.169, 3.562, 0.0], [-4.113, 7.123, 0.0], [0.0, 0.0, 26.859]], "elements": ["Ru", "Ru", "Ru", "Ru", "Si", "Si", "Si", "Si", "Ru", "Ru", "Ru", "Ru", "Si", "Si", "Si", "Si", "Ru", "Ru", "Ru", "Ru", "Si", "Si", "Si", "Si", "Ru", "Ru", "Ru", "Ru", "Si", "Si", "Si", "Si", "Ru", "Ru", "Ru", "Ru", "Si", "Si", "Si", "Si", "W", "W", "W", "W", "W", "W", "W", "W", "W", "W", "W", "W", "W", "W", "W", "W", "W", "W", "W", "W", "W", "W", "W", "W", "W", "W", "W", "W", "W", "W", "W", "W"], "positions_angstrom": [[2.056, 5.936, 5.5], [-2.056, 5.936, 5.5], [4.113, 2.374, 5.5], [-0.0, 2.374, 5.5], [4.113, 7.123, 6.13], [-0.0, 7.123, 6.13], [6.169, 3.562, 6.13], [2.056, 3.562, 6.13], [-0.0, 4.749, 7.111], [2.056, 8.311, 7.111], [2.056, 1.187, 7.111], [4.113, 4.749, 7.111], [2.056, 5.936, 7.823], [-2.056, 5.936, 7.823], [4.113, 2.374, 7.823], [0.0, 2.374, 7.823], [-2.056, 3.562, 8.686], [-0.0, 7.123, 8.686], [0.0, 0.0, 8.686], [2.056, 3.562, 8.686], [-0.011, 4.778, 9.504], [2.063, 8.275, 9.504], [2.061, 1.193, 9.486], [4.108, 4.761, 9.482], [2.04, 5.859, 10.399], [-2.078, 5.914, 10.372], [4.147, 2.366, 10.359], [-0.011, 2.474, 10.334], [-2.036, 3.587, 11.289], [-0.044, 7.132, 11.212], [0.015, -0.003, 11.115], [2.074, 3.532, 11.129], [-0.122, 4.893, 12.266], [2.031, 8.143, 12.051], [2.024, 1.234, 11.953], [4.286, 4.757, 12.01], [2.215, 5.488, 12.822], [-2.505, 6.146, 12.788], [4.21, 2.419, 12.8], [0.027, 2.546, 12.709], [7.434, 10.096, 14.743], [4.787, 9.553, 14.864], [1.871, 9.118, 14.722], [5.131, 12.243, 14.824], [2.414, 11.747, 14.634], [-0.514, 11.326, 14.721], [2.917, 14.541, 14.752], [4.21, 6.914, 14.43], [2.511, 5.367, 16.904], [5.85, 8.436, 16.944], [3.025, 8.012, 16.881], [6.366, 11.157, 16.959], [3.495, 10.684, 16.944], [0.692, 10.256, 16.911], [4.013, 13.353, 16.933], [1.191, 12.918, 16.838], [7.503, 10.02, 19.124], [4.676, 9.575, 19.124], [1.848, 9.129, 19.124], [5.19, 12.246, 19.124], [2.362, 11.801, 19.124], [-0.465, 11.356, 19.124], [2.876, 14.472, 19.124], [4.162, 6.903, 19.124], [2.491, 5.345, 21.359], [5.832, 8.462, 21.359], [3.005, 8.016, 21.359], [6.346, 11.133, 21.359], [3.519, 10.688, 21.359], [0.692, 10.242, 21.359], [4.033, 13.359, 21.359], [1.206, 12.914, 21.359]]}, "structure_relaxed_by_DFT": {"cell_angstrom": [[6.169, 3.562, 0.0], [-4.113, 7.123, 0.0], [0.0, 0.0, 26.859]], "elements": ["Ru", "Ru", "Ru", "Ru", "Si", "Si", "Si", "Si", "Ru", "Ru", "Ru", "Ru", "Si", "Si", "Si", "Si", "Ru", "Ru", "Ru", "Ru", "Si", "Si", "Si", "Si", "Ru", "Ru", "Ru", "Ru", "Si", "Si", "Si", "Si", "Ru", "Ru", "Ru", "Ru", "Si", "Si", "Si", "Si", "W", "W", "W", "W", "W", "W", "W", "W", "W", "W", "W", "W", "W", "W", "W", "W", "W", "W", "W", "W", "W", "W", "W", "W", "W", "W", "W", "W", "W", "W", "W", "W"], "positions_angstrom": [[2.056, 5.936, 5.5], [-2.056, 5.936, 5.5], [4.113, 2.374, 5.5], [-0.0, 2.374, 5.5], [4.113, 7.123, 6.13], [-0.0, 7.123, 6.13], [6.169, 3.562, 6.13], [2.056, 3.562, 6.13], [-0.0, 4.749, 7.111], [2.056, 8.311, 7.111], [2.056, 1.187, 7.111], [4.113, 4.749, 7.111], [2.056, 5.936, 7.823], [-2.056, 5.936, 7.823], [4.113, 2.374, 7.823], [0.0, 2.374, 7.823], [-2.056, 3.562, 8.686], [0.0, 7.123, 8.686], [0.0, 0.0, 8.686], [2.056, 3.562, 8.686], [-0.011, 4.777, 9.49], [2.061, 8.274, 9.494], [2.064, 1.198, 9.475], [4.106, 4.763, 9.476], [2.052, 5.86, 10.381], [-2.08, 5.905, 10.38], [4.16, 2.366, 10.393], [-0.014, 2.472, 10.333], [-2.038, 3.588, 11.261], [-0.046, 7.136, 11.192], [0.015, 0.026, 11.105], [2.075, 3.543, 11.147], [-0.099, 4.906, 12.224], [2.042, 8.097, 12.067], [2.006, 1.237, 11.958], [4.289, 4.782, 12.036], [2.208, 5.544, 12.791], [-2.532, 6.121, 12.764], [4.224, 2.432, 12.782], [0.015, 2.576, 12.695], [7.421, 10.1, 14.731], [4.773, 9.571, 14.812], [1.842, 9.121, 14.693], [5.124, 12.246, 14.768], [2.401, 11.759, 14.607], [-0.526, 11.35, 14.669], [2.893, 14.552, 14.709], [4.159, 6.932, 14.384], [2.5, 5.378, 16.844], [5.837, 8.443, 16.886], [3.017, 8.022, 16.827], [6.344, 11.152, 16.908], [3.484, 10.698, 16.892], [0.671, 10.261, 16.862], [4.007, 13.355, 16.886], [1.178, 12.92, 16.785], [7.488, 10.027, 19.068], [4.661, 9.582, 19.068], [1.833, 9.137, 19.068], [5.175, 12.253, 19.068], [2.348, 11.808, 19.068], [-0.48, 11.363, 19.068], [2.862, 14.479, 19.068], [4.147, 6.911, 19.068], [2.476, 5.352, 21.303], [5.818, 8.469, 21.303], [2.99, 8.024, 21.303], [6.332, 11.14, 21.303], [3.504, 10.695, 21.303], [0.677, 10.25, 21.303], [4.018, 13.366, 21.303], [1.191, 12.921, 21.303]]}, "run_times": ["search of a film's placings with PET-MAD (72 atoms): 45 s on 16 vCPUs (AMD EPYC).", "r²SCAN+rVV10 relaxation of a slab, 5 runs (32 to 72 atoms): 27 to 268 s each on 16 vCPUs (AMD EPYC)."]}